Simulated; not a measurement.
{"material": "amorphous Si₄₂N₃₁H₂₇ at 2.491 g/cm³", "family": "covalent amorphous films", "design": {"base": "Si", "second": "N", "second_percent": 31, "third": "H", "third_percent": 27, "fourth": null, "fourth_percent": 0, "packing": 98}, "nominal_atomic_percent": {"H": 27.0, "N": 31.0, "Si": 42.0}, "method": "One cell of this glass, which learned potentials quenched from the melt and DFT then relaxed. One cell's values scatter about the glass's. Springs hindered gas molecules from forming while it was hot, and where there is Si they also hinder any O from bonding to C or H. The density is an input. So fast a quench leaves far more dangling bonds than a real film has, and the composition may really crystallise or unmix. VASP then calculated the cells in r²SCAN+rVV10 at one k-point, without spin. A cell counts as relaxed if no force is over 0.15 eV/Å. A learned potential proposes how the ions follow a strain or a field, and directions in which it slides are pinned. That can leave one cell's modulus a fifth too high. The moduli are Voigt's averages, an upper bound. Neighbours are counted within 0.4 Å of the sum of their covalent radii but not across four-membered rings, and their means are over the atoms other than hydrogen. The mean bond length averages each kind of bond's median, and leaves out bonds to hydrogen. The formation energy is from the elements' crystals and molecules, whose runs had their own cutoff and k-meshes, with no correction. The electrons' responses are plain r²SCAN's. The spectrum is of independent electrons on a finer mesh, with the empty bands raised by HSE06's shift. The index is at 633 nm, from ε∞ in a finite field, with that spectrum's dispersion. A defect's absorption can pull a cell's index below √ε∞.", "check_against_measurements": {"summary": "Against measurements on deposited films, at their measured densities, this method's mean error, and its root-mean-square error in a change, were: Young's modulus 15% high and 31% (9 cases, and 4 with no value); index 31% high and 76% (10 cases, and 7 with no value); dielectric constant κ 4% low and 23% (13 cases, and 1 with no value). Over amorphous materials of all sorts, they were 1% high and 2% for 50 bond lengths, and 1% high and 13% for 53 coordination numbers. The index did no better than predicting no change. No formation energy or thermal conductivity was compared.", "properties": {"Young's modulus": {"bar": "missed, with an error in a change of 31%, against a bar of 22% and 143% for predicting no change", "least_change_taken_as_resolved": "37%"}, "dielectric constant κ": {"bar": "missed, with an error in a change of 23%, against a bar of 15% and 40% for predicting no change", "least_change_taken_as_resolved": "27%"}, "mean bond length": {"bar": "missed, with an error in a change of 2.7% among films, against a bar of 2% and 22% for predicting no change", "least_change_taken_as_resolved": "4%"}, "mean coordination number": {"bar": "missed, with an error in a change of 13% (15% among films), against a bar of 10% and 69% for predicting no change", "least_change_taken_as_resolved": "17%"}}, "failed": {"refractive index": "an error in a change of 76%, against a bar of 3.5% and 18% for predicting no change"}}, "atoms_in_the_cell": {"H": 33, "N": 39, "Si": 52}, "density_g_per_cm3": 2.491, "youngs_modulus_gpa": 139.138, "mean_coordination": 3.615, "mean_bond_length_angstrom": 1.876, "formation_energy_ev_per_atom": -0.527, "pressure_gpa": 3.738, "bulk_modulus_gpa": 100.344, "shear_modulus_gpa": 54.826, "failures": [], "structure_from_the_learned_potential": {"cubic_cell_side_angstrom": 11.079, "positions_angstrom": {"H": [[0.877, 1.949, 5.727], [6.435, 4.035, 2.613], [7.715, 10.373, 8.563], [10.236, 10.729, 10.998], [6.013, 8.947, 10.228], [3.789, 7.976, 10.291], [10.308, 6.82, 5.639], [10.271, 3.886, 0.842], [2.334, 3.978, 5.978], [5.52, 5.704, 4.396], [6.332, 4.776, 7.458], [0.31, 0.127, 0.916], [7.179, 10.659, 2.519], [10.625, 1.142, 8.874], [5.268, 10.742, 0.557], [10.514, 9.95, 8.985], [0.31, 4.014, 6.224], [3.222, 8.538, 1.312], [3.372, 1.88, 2.063], [3.799, 10.856, 6.377], [1.766, 0.753, 2.462], [3.652, 9.797, 2.49], [1.043, 9.544, 7.985], [7.135, 2.723, 10.167], [9.403, 2.337, 10.818], [8.475, 7.962, 10.697], [5.976, 3.753, 4.951], [0.942, 5.974, 5.166], [7.442, 4.083, 0.831], [10.844, 4.611, 3.407], [5.412, 8.236, 0.935], [1.553, 2.895, 3.517], [8.837, 9.82, 1.611]], "N": [[1.913, 7.143, 8.506], [3.283, 5.199, 10.058], [8.851, 5.209, 10.164], [9.321, 5.055, 7.28], [7.722, 0.316, 10.778], [4.79, 3.333, 0.562], [7.608, 6.826, 8.343], [5.498, 9.779, 9.94], [5.616, 10.36, 5.104], [5.287, 0.53, 1.095], [3.786, 4.016, 3.095], [6.283, 8.056, 3.343], [7.395, 6.523, 1.216], [4.061, 9.953, 3.396], [10.753, 10.711, 5.894], [8.026, 0.033, 6.238], [0.807, 7.701, 3.097], [7.622, 2.106, 1.657], [9.069, 8.815, 7.188], [1.039, 7.912, 0.146], [3.396, 1.422, 4.665], [4.786, 6.789, 8.181], [4.59, 7.836, 5.577], [3.565, 9.167, 7.924], [10.159, 6.435, 1.274], [1.592, 8.427, 5.782], [3.058, 6.549, 3.977], [5.738, 1.504, 3.523], [8.86, 9.256, 4.359], [6.079, 5.191, 10.018], [2.648, 10.204, 10.52], [1.885, 5.596, 1.553], [0.566, 5.405, 10.294], [4.765, 5.913, 1.827], [6.353, 8.98, 7.208], [9.518, 2.298, 6.434], [7.788, 6.979, 5.545], [10.301, 7.25, 8.963], [8.58, 8.85, 10.22]], "Si": [[3.863, 9.292, 9.648], [0.814, 9.455, 2.849], [2.015, 9.21, 0.731], [5.123, 4.23, 2.023], [10.017, 1.266, 3.318], [2.734, 0.836, 10.193], [4.65, 0.324, 4.152], [9.384, 4.733, 3.683], [7.646, 7.899, 7.012], [4.333, 6.195, 5.11], [1.984, 8.55, 7.487], [2.373, 1.737, 8.088], [7.397, 5.27, 0.006], [8.008, 1.982, 0.004], [7.873, 1.733, 6.467], [5.917, 7.207, 1.843], [6.202, 5.865, 8.449], [10.632, 1.334, 5.513], [1.294, 2.52, 11.0], [8.771, 6.5, 2.328], [7.897, 7.849, 4.01], [6.708, 2.512, 4.609], [4.687, 4.174, 10.13], [4.223, 1.712, 0.587], [9.102, 6.029, 8.676], [3.23, 5.612, 2.604], [0.703, 6.897, 1.577], [2.989, 2.578, 3.476], [10.208, 5.158, 0.118], [6.692, 10.939, 9.443], [8.881, 10.225, 0.057], [0.717, 7.026, 9.735], [1.56, 7.153, 4.57], [9.658, 10.081, 3.052], [6.557, 0.862, 2.166], [9.625, 8.81, 8.812], [2.641, 0.592, 6.039], [9.226, 9.959, 5.935], [1.96, 4.77, 11.075], [0.596, 1.316, 1.737], [6.057, 1.432, 7.909], [4.821, 8.228, 7.211], [0.268, 2.449, 8.908], [6.408, 10.594, 6.558], [5.109, 8.919, 4.314], [8.381, 2.77, 3.087], [9.172, 5.88, 5.713], [3.482, 4.643, 6.661], [3.217, 6.019, 8.514], [1.171, 10.05, 5.203], [10.314, 3.65, 7.176], [4.348, 2.992, 8.097]]}}, "structure_relaxed_by_dft": {"cubic_cell_side_angstrom": 11.079, "positions_angstrom": {"H": [[0.932, 1.98, 5.754], [6.43, 4.012, 2.637], [8.015, 10.909, 8.418], [10.107, 9.363, 0.18], [5.863, 8.967, 10.591], [3.799, 8.029, 10.332], [10.349, 6.888, 5.578], [10.291, 3.949, 0.865], [2.317, 3.969, 6.003], [5.522, 5.658, 4.468], [6.342, 4.773, 7.399], [10.962, 0.175, 0.642], [7.211, 10.622, 2.563], [10.617, 1.225, 8.899], [5.398, 10.776, 0.488], [10.428, 10.123, 9.069], [0.344, 4.043, 6.209], [3.275, 8.609, 1.353], [3.312, 1.778, 2.044], [3.82, 10.995, 6.514], [1.593, 0.662, 2.158], [3.71, 9.797, 2.488], [1.053, 9.616, 8.037], [7.608, 2.533, 10.137], [9.708, 2.141, 0.096], [7.695, 8.165, 9.864], [5.834, 3.724, 4.973], [0.963, 6.048, 5.23], [7.43, 3.968, 0.738], [10.89, 4.6, 3.474], [5.406, 8.189, 0.931], [1.5, 2.79, 3.425], [7.689, 8.838, 1.127]], "N": [[1.901, 7.203, 8.514], [3.292, 5.241, 10.062], [8.869, 5.255, 10.164], [9.426, 5.167, 7.29], [7.982, 0.128, 10.978], [4.805, 3.338, 0.54], [7.62, 6.831, 8.295], [5.577, 9.763, 10.01], [5.555, 10.368, 5.186], [5.362, 0.534, 1.086], [3.74, 3.984, 3.05], [6.268, 8.038, 3.361], [7.373, 6.405, 1.268], [4.097, 9.969, 3.4], [10.779, 10.768, 5.877], [8.037, 0.079, 6.121], [0.842, 7.777, 3.116], [7.655, 2.11, 1.71], [9.125, 8.86, 7.103], [1.119, 7.944, 0.181], [3.401, 1.45, 4.651], [4.8, 6.801, 8.176], [4.619, 7.833, 5.615], [3.611, 9.218, 7.958], [10.172, 6.505, 1.284], [1.632, 8.499, 5.797], [3.071, 6.549, 4.004], [5.774, 1.488, 3.555], [8.897, 9.288, 4.27], [6.1, 5.181, 9.974], [2.673, 10.258, 10.548], [1.88, 5.635, 1.564], [0.563, 5.488, 10.282], [4.761, 5.897, 1.856], [6.406, 9.018, 7.251], [9.52, 2.349, 6.44], [7.824, 7.015, 5.523], [10.241, 7.427, 9.084], [8.154, 9.069, 9.834]], "Si": [[3.925, 9.345, 9.682], [0.79, 9.559, 2.868], [2.053, 9.266, 0.784], [5.123, 4.212, 2.036], [10.026, 1.293, 3.338], [2.72, 0.884, 10.186], [4.658, 0.341, 4.174], [9.417, 4.745, 3.695], [7.694, 7.939, 6.982], [4.333, 6.191, 5.154], [2.007, 8.628, 7.513], [2.381, 1.788, 8.081], [7.4, 5.21, 11.071], [8.28, 1.783, 0.143], [7.866, 1.755, 6.524], [5.923, 7.176, 1.856], [6.222, 5.861, 8.404], [10.659, 1.395, 5.509], [1.286, 2.594, 10.992], [8.776, 6.504, 2.319], [7.919, 7.895, 3.98], [6.673, 2.547, 4.663], [4.688, 4.194, 10.105], [4.365, 1.695, 0.447], [9.133, 6.12, 8.705], [3.221, 5.609, 2.621], [0.719, 6.96, 1.602], [2.952, 2.525, 3.392], [10.219, 5.222, 0.123], [7.116, 10.569, 9.578], [8.718, 9.737, 0.548], [0.705, 7.136, 9.767], [1.584, 7.212, 4.587], [9.57, 10.161, 2.831], [6.613, 0.836, 2.204], [9.555, 8.985, 8.771], [2.653, 0.664, 6.04], [9.249, 10.004, 5.821], [1.957, 4.842, 11.074], [0.369, 1.27, 1.538], [6.173, 1.35, 8.152], [4.859, 8.267, 7.243], [0.29, 2.522, 8.891], [6.446, 10.636, 6.587], [5.114, 8.924, 4.343], [8.375, 2.789, 3.158], [9.222, 5.945, 5.698], [3.457, 4.63, 6.698], [3.206, 6.061, 8.514], [1.196, 10.115, 5.191], [10.341, 3.708, 7.165], [4.426, 2.959, 8.091]]}}, "run_times": ["melt and quenches on learned NEPs in LAMMPS, and an anneal on PET-MAD-S 1.6, 6 runs (121 to 124 atoms): 4,716 to 7,379 s each on 4 vCPUs (AMD EPYC, Intel Xeon).", "r²SCAN+rVV10 relaxation in VASP, 6 runs (121 to 124 atoms): 404 to 2,186 s each on 16 vCPUs (AMD EPYC, Intel Xeon).", "r²SCAN response to a field in VASP, 4 runs (121 to 124 atoms): 676 to 1,806 s each on 16 vCPUs (AMD EPYC, Intel Xeon).", "r²SCAN+rVV10 force constants in VASP, 4 runs (121 to 124 atoms): 605 to 809 s each on 16 vCPUs (AMD EPYC, Intel Xeon).", "r²SCAN+rVV10 elastic constants in VASP, 6 runs (121 to 124 atoms): 764 to 1,404 s each on 16 vCPUs (AMD EPYC, Intel Xeon).", "HSE06 levels in VASP, 4 runs (121 to 124 atoms): 93 to 144 s each on 16 vCPUs (AMD EPYC, Intel Xeon).", "r²SCAN optical spectrum in VASP, 4 runs (121 to 124 atoms): 407 to 695 s each on 16 vCPUs (AMD EPYC)."]}